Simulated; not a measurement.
{"film": "amorphous In–Ga–Zn oxide (In:Ga:Zn = 5:1:3)", "defect": "an oxygen vacancy", "method": "Plane-wave PAW DFT in VASP 6.6.1, with the potentials In_d, Ga_d_GW, Zn, O and H, at 450 eV, in a periodic amorphous cell of about 72 metal atoms, made self-consistent at the one k-point (¼, ¼, ¼). Each run begins with a rough one in PBEsol, which in a charged cell gives a BRMIX warning, as it starts from neutral atoms. Every run is a single point at a structure that r²SCAN relaxed in our DFT code, in a cell that a learned potential had quenched. A defect's structure is a minimum from a search about one site. It needn't be the lowest there, nor its charge the stable one. The cell has one defect for about 100 O, and a uniform background cancels any charge. Its O are matched to the perfect film's by the least movement, which also names any vacant site, and a distance from the defect is from the nearest of that site and its H. The O K edge is the absorption of X-rays by one O's 1s electron, in the dipole approximation, as the mean of three polarisations. The cell is made self-consistent, without spin, with a whole 1s electron or half of one taken from that O and from the cell, in the meta-GGA r²SCAN or LAK. With that density held, the empty levels are found at four special k-points. A line's energy is its level, plus the cost in total energy of the whole hole in the same functional, plus one constant for each method, which puts crystalline ZnO's highest peak at 537.6 eV, the median of seven published spectra, which span 1.1 eV. Lines are Gaussians, 1 eV wide at half height, and there are no vibrations or excitations of a second electron. Everything is for 528 to 548 eV. The edge is where the cross-section first reaches 0.25 Mb, the mean energy is weighted by it, and a peak is a maximum that stands out by 3% of the highest. An initial-state shift is the depth of r²SCAN's 1s level with no hole, less the mean in the perfect cell. For that, the levels of the half of the atoms that lie furthest from the defect are aligned with the perfect cell's. The O is the hydroxyl's, or at a vacancy the one within 4 Å whose level the vacancy changes most, up or down. It's compared with the O at the same site of the perfect film. A film's spectrum would be the mean over all its O. In, Ga and Zn count as bonded to O within 2.65, 2.35 and 2.5 Å, and to H within 2.45, 2.2 and 2.25, and H to O within 1.3.", "film's_making": "The film is modelled by 6 cubic, periodic and stoichiometric cells of 168 atoms, with no surface and no hydrogen of their own. A learned potential cooled each from a melt, at 10 K/ps from 1,900 to 700 K, at no pressure. 2 more of this film's cells were dropped for beginning to crystallise. r²SCAN relaxed the cells to zero pressure, though a cube keeps a shear stress of about 1 GPa, and aged them: it put a vacancy (neutral, and +2) or a proton at each O, or a hydride beside each metal atom, relaxed, undid that and relaxed again, and kept any form that was over 0.04 eV lower with no O–O or metal–metal bond. A wider search can still find lower ones. A sputtered or ALD film isn't made so, and its structure may differ.", "known_errors": "At three sites in r²SCAN with a whole hole, a 3×3×3 mesh in place of the four k-points changed the cross-section by 1% on average, and moved the edge and peaks by at most 0.1 eV, though a faint peak can come or go. No larger cell was tried, and no second code has repeated a spectrum.", "lab_check": "Six measured peaks of crystalline β-Ga₂O₃, In₂O₃ and Mg(OH)₂ were compared with our nearest ones. On the scale that we had fixed beforehand, from the highest peaks of ZnO and MgO, r²SCAN's with a whole hole were 1.0 eV off on average, or 30% of the peaks' spacing, which misses our bar of 15%. That matched different peaks of MgO, so after seeing the spectra we set the scale here on ZnO alone. On it the miss is 0.5 eV (15%) with a whole hole in either functional, which is no fresh test. Half a hole does as well on the oxides, but gives no separate first peak in the hydroxide. The heights weren't checked, and we found no measured spectrum of a film like these or of a defect.", "series": "O K edges: oxygen vacancies in amorphous In–Ga–Zn oxide (In:Ga:Zn = 5:1:3)", "cell": {"name": "cell 2, site 94", "atoms_with_no_defect": "In40 Ga8 Zn24 O96", "side_Å": 12.97, "film's_density_g/cm³": 6.31}, "charge": "0", "metals_about_the_vacant_site_in_the_perfect_film": "In3", "atoms_within_4_Å_of_the_defect_or_described_below,_by_their_numbers_in_this_cell,_xyz_in_Å": "the vacant site: 0.00 0.00 0.00; In 4: 0.84 -1.82 0.04; Zn 62: 0.50 -0.01 2.19; O 165: -1.93 1.11 -0.80; In 6: -0.07 1.31 -1.99; In 33: -2.40 -0.52 0.58; O 96: -1.43 -2.20 -0.40; In 9: -1.29 2.55 0.73; O 164: 0.34 2.98 -0.62; O 87: 0.64 -1.92 2.30; O 77: -2.10 1.11 1.95; O 160: -0.84 -0.44 -3.00; O 102: 0.75 -2.59 -2.12; O 113: 3.29 0.98 -0.55; O 136: 3.16 -1.85 0.52; O 81: 2.60 0.30 2.64; O 155: -2.41 -1.78 2.22; O 140: 1.79 1.60 -2.94; Zn 53: -1.92 -2.20 -2.50", "about_this_form": ["This form is a minimum in r²SCAN, but not in HSE06. Relaxing it in HSE06 in our DFT code led to another structure, with a move of 1.4 Å and a formation energy about 0.8 eV lower. All values here, HSE06's included, are at r²SCAN's structure.", "In r²SCAN this form's highest filled level lies over the conduction edge or within 0.3 eV of it, so in a larger cell the band may take its electrons.", "The perfect film here is a lower form of the cell, to which the search for this defect led."], "O": "atom 155", "is": "the most changed O within 4 Å", "neighbours_(and_how_many_O_each_metal_has)": "Zn at 1.88 Å (4 O), Zn at 1.91 Å (4 O), In at 2.07 Å (5 O)", "from_the_defect_Å": 3.73, "in_the_perfect_film": "Zn at 1.94 Å (4 O), Zn at 1.98 Å (4 O), Zn at 2.01 Å (4 O), In at 2.28 Å (6 O)", "moved_from_there_Å": 0.25, "initial-state_shift_in_r²SCAN_eV": -1.01, "of_which_the_change_from_the_perfect_film_eV": -0.74, "absorption_in_the_perfect_film": {"cross-section_in_Mb_at_every_0.5_eV_from_528_eV": {"r²SCAN, whole hole": "0.00 0.00 0.00 0.00 0.01 0.03 0.08 0.16 0.30 0.55 0.77 0.78 0.83 0.95 0.90 0.75 0.74 0.86 0.94 0.83 0.69 0.62 0.53 0.48 0.49 0.48 0.42 0.39 0.44 0.53 0.56 0.50 0.44 0.41 0.38 0.32 0.30 0.30 0.30 0.30 0.29", "r²SCAN, half a hole": "0.00 0.00 0.00 0.01 0.03 0.07 0.13 0.21 0.36 0.56 0.68 0.72 0.84 0.93 0.87 0.83 0.92 1.10 1.11 0.95 0.85 0.79 0.73 0.70 0.66 0.58 0.48 0.47 0.57 0.65 0.65 0.60 0.56 0.50 0.42 0.39 0.38 0.36 0.34 0.32 0.32", "LAK, whole hole": "0.00 0.00 0.00 0.00 0.01 0.03 0.09 0.18 0.33 0.59 0.78 0.78 0.84 0.93 0.87 0.73 0.71 0.84 0.89 0.75 0.65 0.59 0.51 0.46 0.47 0.46 0.41 0.38 0.43 0.52 0.54 0.49 0.43 0.40 0.36 0.32 0.30 0.29 0.29 0.29 0.28"}, "peaks_in_eV_(and_Mb)": {"r²SCAN, whole hole": "534.6 (0.96), 536.9 (0.94), 542.9 (0.56)", "r²SCAN, half a hole": "534.5 (0.93), 536.7 (1.14), 542.7 (0.67)", "LAK, whole hole": "534.5 (0.93), 536.8 (0.90), 542.9 (0.54)"}, "edge_eV": {"r²SCAN, whole hole": 531.84, "r²SCAN, half a hole": 531.68, "LAK, whole hole": 531.77}, "mean_energy_eV": {"r²SCAN, whole hole": 538.49, "r²SCAN, half a hole": 538.69, "LAK, whole hole": 538.42}}, "absorption_with_the_defect": {"cross-section_in_Mb_at_every_0.5_eV_from_528_eV": {"r²SCAN, whole hole": "0.00 0.00 0.00 0.01 0.03 0.07 0.15 0.26 0.41 0.55 0.60 0.62 0.64 0.62 0.65 0.73 0.86 1.02 0.97 0.80 0.70 0.62 0.55 0.55 0.60 0.55 0.46 0.45 0.46 0.45 0.43 0.42 0.40 0.37 0.34 0.32 0.33 0.36 0.34 0.30 0.30", "r²SCAN, half a hole": "0.00 0.00 0.02 0.04 0.08 0.13 0.20 0.32 0.47 0.53 0.55 0.59 0.60 0.60 0.63 0.72 0.99 1.18 1.05 0.89 0.83 0.78 0.76 0.83 0.79 0.64 0.60 0.60 0.56 0.54 0.54 0.52 0.47 0.43 0.40 0.38 0.41 0.40 0.35 0.33 0.36", "LAK, whole hole": "0.00 0.00 0.00 0.01 0.04 0.08 0.15 0.27 0.44 0.60 0.62 0.61 0.61 0.62 0.67 0.73 0.85 0.96 0.89 0.75 0.67 0.59 0.52 0.53 0.58 0.54 0.45 0.45 0.46 0.44 0.42 0.40 0.39 0.36 0.34 0.32 0.33 0.35 0.32 0.28 0.29"}, "peaks_in_eV_(and_Mb)": {"r²SCAN, whole hole": "536.6 (1.03), 540.0 (0.60), 546.6 (0.36)", "r²SCAN, half a hole": "536.5 (1.18), 539.7 (0.84)", "LAK, whole hole": "536.5 (0.97), 540.0 (0.58), 546.5 (0.35)"}, "edge_eV": {"r²SCAN, whole hole": 531.47, "r²SCAN, half a hole": 531.24, "LAK, whole hole": 531.44}, "mean_energy_eV": {"r²SCAN, whole hole": 538.56, "r²SCAN, half a hole": 538.75, "LAK, whole hole": 538.5}}, "change_from_the_perfect_film_eV": {"edge": {"r²SCAN, whole hole": -0.37, "r²SCAN, half a hole": -0.44, "LAK, whole hole": -0.33}, "mean energy": {"r²SCAN, whole hole": 0.08, "r²SCAN, half a hole": 0.06, "LAK, whole hole": 0.07}}, "run_times": ["r²SCAN ground state, with core levels and field gradients, in VASP, 2 runs (167 to 168 atoms): 507 to 741 s each on 16 vCPUs (Intel Xeon).", "r²SCAN single point with a core hole, and its absorption at that density, in VASP, 2 runs (167 to 168 atoms): 1,409 to 2,541 s each on 16 vCPUs (AMD EPYC, Intel Xeon).", "r²SCAN single point with half a core hole, and its absorption at that density, in VASP, 2 runs (167 to 168 atoms): 1,761 to 1,861 s each on 16 vCPUs (AMD EPYC, Intel Xeon).", "LAK single point with a core hole, and its absorption at that density, in VASP, 2 runs (167 to 168 atoms): 2,248 to 2,474 s each on 16 vCPUs (AMD EPYC, Intel Xeon).", "LAK ground state, with core levels and field gradients, in VASP, 2 runs (167 to 168 atoms): 672 to 673 s each on 16 vCPUs (Intel Xeon)."]}